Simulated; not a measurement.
{"formula": "Ni9AlSn2", "space_group": "P4/mmm", "property": "orbital make-up of the electronic states", "method": {"name": "r²SCAN, with Löwdin's projections of the states", "program": "our DFT code", "known_error": "In our tests on 61 crystals, our DFT code and VASP agreed within 0.05 eV on a centre and 1 point on a share nine times in ten, but another choice of orbitals often changes a share by 10 to 60% of itself, and typically moves a centre by 0.1 eV, or by 0.3 for an early metal's d and 0.7 for a metal's p."}, "notes": ["Our DFT code projects the states on free atoms' orbitals, made orthogonal by Löwdin's method, and our own script averages over energy, so counts and shares are approximate.", "A shell's centre is the mean energy of the middle 80% of its filled states, over all its element's atoms, and its marks are the means around their 10% and 90% points. Its count includes its share of the bonds, so a formally empty shell has one too.", "Energies are from the Fermi level, and states are counted down to −12 eV, or −17 for Al 3p, Sn 5s and Sn 5p. A shell may have gaps between its marks, so its centre is a mean and needn't be a level. Weight in a distant band can pull a mark far out, and the centre too.", "Densities of states are of both spins, and are converged to about 5%, except beside narrow peaks and in dips. Those at the Fermi level are averaged over about 0.1 eV, so beside a steep edge they take in its tail.", "The rest of the states lies in shells that aren't named, such as most elements' outer s, or in no orbital, as between the atoms. Most metals' empty p shells aren't projected on, so their neighbours' counts and shares take in part of that weight.", "These states are calculated without spin–orbit coupling, which would split Sn 5p."], "caution": "The crystal's structure or ground state is in some doubt; see the notes after the results.", "structure": {"cell": {"a": 3.648, "c": 10.846}, "sites": [["Ni", "1a", 0, 0, 0], ["Ni", "2e", 0, 0.5, 0.5], ["Ni", "2g", 0, 0, 0.3289], ["Ni", "4i", 0, 0.5, 0.1546], ["Al", "1c", 0.5, 0.5, 0], ["Sn", "2h", 0.5, 0.5, 0.3276]], "relaxed_in": "r²SCAN", "starting_structure": "a calculated one from the Alexandria database"}, "values": {"filled_shells": {"Ni 3d": {"electrons_per_atom": 8.9, "centre_eV": -1.87, "lower_mark_eV": -3.6, "upper_mark_eV": -0.6}, "Al 3p": {"electrons_per_atom": 2.4, "centre_eV": -4.27, "lower_mark_eV": -7.3, "upper_mark_eV": -1.8}, "Sn 5s": {"electrons_per_atom": 1.5, "centre_eV": -8.49, "lower_mark_eV": -10.7, "upper_mark_eV": -2.7}, "Sn 5p": {"electrons_per_atom": 2.9, "centre_eV": -4.57, "lower_mark_eV": -7.3, "upper_mark_eV": -2.0}}, "states_at_the_fermi_level_per_eV_per_atom": 0.5, "mean_states_per_eV_per_atom_in_ranges_from_the_fermi_level": {"−1.5 to 0 eV": 2.12, "−0.3 to 0 eV": 0.78, "0 to 0.3 eV": 0.46, "0 to 1.5 eV": 0.43}, "shares_at_the_fermi_level_percent": {"Ni 3d": 85, "Sn 5p": 4, "Sn 5s": 2, "Al 3p": 2, "the rest": 6}, "states_at_the_fermi_level_per_eV_per_atom_of_its_element": {"Ni 3d": 0.56, "Al 3p": 0.13, "Sn 5s": 0.066, "Sn 5p": 0.13}}, "ground_state": {"method": "r²SCAN", "program": "our DFT code", "energy_above_hull_meV_per_atom": 11, "magnetic_order": "antiferromagnetic", "kind_of_order_is_decided_in_this_method": false}, "notes_on_the_results": {"notes": ["Within 1.5 eV of the Fermi level the density of states, per eV and atom and averaged over about 0.1 eV, is highest (3.59) at −1.20 eV. It stays above half of that from −1.53 to −0.63 eV, which reaches beyond those 1.5 eV. Within 1.5 eV of the Fermi level it is lowest (0.30) at +0.40 eV.", "The remaining notes are on the crystal's structure and ground state.", "The magnetic order is undecided, since the lowest states are too close to rank with confidence. DFT often gives a metal weak moments that the real one lacks, so this one's may not be real."]}, "run_times": {"this_property": ["Our DFT code, r²SCAN single point with density of states (24 atoms, 300 k-points, 972-point k-mesh for the density of states, spin-polarised): 81 s on 16 vCPUs (AMD EPYC)."]}}